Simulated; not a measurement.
{"formula": "Dy2Fe12P7", "space_group": "Pm", "property": "relaxed structure and formation energy", "method": {"name": "r²SCAN", "program": "our DFT code", "known_error": "On magnetic metals in our tests, it missed measured formation enthalpies by 0.08 eV per atom and volumes by 2% on average. Its competing phases and elements may have used any of our builds. Put on one zero, their energies agreed within 0.13 meV per atom in nine of ten, but about one magnetic run in fifty ended in another state."}, "notes": ["A learned potential took the relaxation's first steps, and DFT finished it. No distortion of lower symmetry was looked for, except any that an order of spins or orbitals brings, so the crystal may be unstable against one.", "The hull is built from a list of measured and predicted phases of these elements, in the same method. Most of those were relaxed by a learned potential and then loosely by DFT, which in a few left the potential's cell as it was.", "The states at the Fermi level are averaged over about 0.1 eV.", "A label such as Dy1 counts that element's sites, in the structure's order.", "Dy is calculated as trivalent, with its 4f electrons held in the core, so their moment and levels are left out. Its PAW file is pslibrary's, regenerated with an added f projector that was set by agreement with VASP.", "Holding 4f in the core leaves false steps in formation energy from one lanthanide to the next. The energy above the hull mostly cancels these steps. r²SCAN puts the magnetic metals Cr, Fe and Co too low in energy beside many of their compounds, so one that has been made can seem unstable, most of all where that element is among its competing phases. In our tests, the formation energies of CoSb, Co₂P, Zr₂Co, HfCo₂, FeGe, FeSi and Cr₃Si lay about 0.1 to 0.2 eV per atom above measured ones, but those of Pt's alloys with Cr or Fe (CrPt₃, FePt, FePt₃ and Fe₃Pt) lay about as far below. A frozen 4f shell overstates the lanthanides' contraction.", "r²SCAN can give a metal moments that are too large, or that the real one lacks, and can choose the wrong order."], "caution": "Some of these results are doubtful; see the notes after them.", "values": {"formation_energy_eV_per_atom": -0.569, "energy_above_hull_meV_per_atom": 29, "band_gap_eV": 0.0, "states_at_fermi_level_per_eV_per_atom": 0.48, "unenhanced_sommerfeld_coefficient_mJ_per_K2_per_mol_of_atoms": 1.14, "density_g_per_cm3": 7.46, "volume_Å3_per_atom": 12.85, "magnetic_order_without_4f_moments": "ferrimagnetic", "kind_of_order_is_decided_in_this_method": false, "net_moment_without_4f_moments_μB_per_formula_unit": 0.28, "dimensions_of_bonding": 3, "is_polar": true, "nearest_neighbours_Å": {"Fe–P": 2.2, "Dy–P": 2.8}, "neighbours": {"Dy1": "6 P (2 at 2.80, 2 at 2.85 and 2 at 2.86 Å), 12 Fe at 3.04 to 3.26 Å and 2 Dy at 3.56 Å [DyP₆ trigonal prism]", "Dy2": "6 P (2 at 2.81, 2 at 2.82 and 2 at 2.87 Å), 11 Fe at 3.02 to 3.56 Å and 2 Dy at 3.56 Å [DyP₆ trigonal prism]", "Fe1, Fe2 and Fe4": "4 P at 2.29 to 2.39 Å, 5 Fe at 2.49 to 2.95 Å and 3 Dy at 3.02 to 3.26 Å [FeP₄ tetrahedron, angles 98 to 114°]", "Fe3": "4 P (1 at 2.20, 1 at 2.25 and 2 at 2.29 Å), 7 Fe at 2.57 to 2.74 Å and 1 Dy at 3.22 Å [FeP₄ tetrahedron, angles 102 to 114°]", "Fe5 and Fe6": "4 P at 2.22 to 2.33 Å, 7 Fe at 2.49 to 2.80 Å and 1 Dy at 3.18 to 3.20 Å [FeP₄ tetrahedron, angles 95 to 118°]", "Fe7": "4 P (2 at 2.34, 1 at 2.41 and 1 at 2.42 Å), 5 Fe (4 at 2.59 and 1 at 2.83 Å) and 3 Dy (2 at 3.05 and 1 at 3.20 Å) [FeP₄ tetrahedron, angles 99 to 114°]", "Fe8": "4 P (2 at 2.27, 1 at 2.30 and 1 at 2.33 Å), 5 Fe (4 at 2.62 and 1 at 2.79 Å) and 3 Dy (2 at 3.04 and 1 at 3.18 Å) [FeP₄ tetrahedron, angles 103 to 114°]", "Fe9": "5 P (1 at 2.36, 2 at 2.51 and 2 at 2.52 Å) and 8 Fe at 2.74 to 2.97 Å", "Fe10": "5 P (1 at 2.42, 2 at 2.47 and 2 at 2.65 Å) and 8 Fe at 2.57 to 2.97 Å", "Fe11": "4 P (2 at 2.32, 1 at 2.34 and 1 at 2.35 Å), 5 Fe (2 at 2.59, 2 at 2.61 and 1 at 2.79 Å) and 3 Dy (2 at 3.09 and 1 at 3.14 Å) [FeP₄ tetrahedron, angles 100 to 114°]", "Fe12": "5 P (1 at 2.39, 2 at 2.53 and 2 at 2.54 Å) and 7 Fe at 2.64 to 2.83 Å", "P1, P2 and P3": "7 Fe at 2.25 to 2.65 Å and 2 Dy at 2.81 to 2.87 Å", "P4": "9 Fe at 2.20 to 2.53 Å", "P5 and P6": "7 Fe at 2.29 to 2.42 Å and 2 Dy at 2.85 to 2.86 Å", "P7": "7 Fe at 2.30 to 2.39 Å and 2 Dy at 2.80 Å"}, "lowest_mixture_of_other_formulas": [{"formula": "Fe3P", "space_group": "I-4", "share_of_atoms": 0.667, "formation_energy_eV_per_atom": -0.264, "structure_is_from": "the Materials Project"}, {"formula": "DyP", "space_group": "Fm-3m", "share_of_atoms": 0.191, "formation_energy_eV_per_atom": -1.877, "structure_is_from": "the Materials Project"}, {"formula": "FeP", "space_group": "Pnma", "share_of_atoms": 0.143, "formation_energy_eV_per_atom": -0.45, "structure_is_from": "the Materials Project"}], "energy_above_that_mixture_meV_per_atom": 29}, "structure": {"cell": {"a": 9.249, "b": 3.56, "c": 9.404, "beta": 119.4}, "sites": [["Dy", "1a", 0, 0, 0], ["Dy", "1b", 0.3293, 0.5, 0.6616], ["Fe", "1a", 0.0895, 0, 0.7091], ["Fe", "1a", 0.2842, 0, 0.3764], ["Fe", "1a", 0.3984, 0, 0.1699], ["Fe", "1a", 0.6078, 0, 0.8974], ["Fe", "1a", 0.7854, 0, 0.6094], ["Fe", "1a", 0.823, 0, 0.217], ["Fe", "1b", 0.0515, 0.5, 0.2848], ["Fe", "1b", 0.2321, 0.5, 0.9422], ["Fe", "1b", 0.5334, 0.5, 0.424], ["Fe", "1b", 0.5773, 0.5, 0.1314], ["Fe", "1b", 0.7071, 0.5, 0.764], ["Fe", "1b", 0.8881, 0.5, 0.472], ["P", "1a", 0.075, 0, 0.4559], ["P", "1a", 0.3725, 0, 0.9196], ["P", "1a", 0.539, 0, 0.617], ["P", "1a", 0.6678, 0, 0.3397], ["P", "1b", 0.2606, 0.5, 0.2022], ["P", "1b", 0.7817, 0.5, 0.0412], ["P", "1b", 0.9541, 0.5, 0.752]], "relaxed_in": "r²SCAN", "before_relaxation": {"source": "a calculated one from the Materials Project", "space_group": "P-6", "cell": {"a": 8.965, "c": 3.636}, "sites": [["Dy", "1a", 0, 0, 0], ["Dy", "1d", "1/3", "2/3", 0.5], ["Fe", "3j", 0.0943, 0.389, 0], ["Fe", "3j", 0.3914, 0.2138, 0], ["Fe", "3k", 0.0503, 0.7652, 0.5], ["Fe", "3k", 0.5465, 0.1165, 0.5], ["P", "1e", "2/3", "1/3", 0], ["P", "3j", 0.0772, 0.63, 0], ["P", "3k", 0.2654, 0.0436, 0.5]]}}, "notes_on_the_results": {"notes": ["Another order lies about as low in the rougher runs, and the net moment is small, so the kind of order isn't decided.", "The crystal's relaxation began in space group P-6 with 21 atoms in the primitive cell, and didn't keep that symmetry.", "Through its 6 P, each Dy shares faces with 2 Dy, edges with 12 Fe, and corners with 18 Fe. Through its 4 to 5 P, each Fe shares edges with 1 to 3 Dy and 5 to 11 Fe, and corners with 2 to 4 Dy and 12 to 14 Fe (Fe–P–Fe 98 to 145°).", "The formation energy is relative to hcp Dy (taken without spin, though weak 5d moments would lower that metal by about 20 meV per atom in r²SCAN with 4f frozen), ferromagnetic bcc Fe and black P (measured enthalpies usually start from red P or else from white P, which lies higher).", "Another structure of this formula, one from the Materials Project in space group P-6, lies 7 meV per atom above the crystal.", "A non-collinear magnetic order, of which none was calculated, is likely to be lower."]}, "run_times": {"relaxation_and_ground_state": ["The learned potential PET-OMat, first guess at the structure, which DFT may not use (21 atoms): 13 s on 4 vCPUs (AMD EPYC).", "Our DFT code, r²SCAN single point (21 atoms, 63 k-points, spin-polarised): 55 s on 4 vCPUs (AMD EPYC).", "Our DFT code, r²SCAN relaxation, 12 runs: from 22 s (21 atoms, 176 k-points, 7 steps) to 6.7 min (21 atoms, 176 k-points, spin-polarised, 13 steps) on 16 vCPUs (AMD EPYC), summing to 36 min.", "Our DFT code, r²SCAN single point, 113 runs: from 12 s (21 atoms, 275 k-points, light settings) to 14 min (42 atoms, 198 k-points, spin-polarised, light settings) on 16 vCPUs (AMD EPYC), summing to 2.6 h.", "Our DFT code, r²SCAN single point, 2 runs (21 atoms, 275 k-points, spin-polarised, light settings): 4.3 to 5.5 min each on 16 vCPUs (AMD EPYC).", "Our DFT code, r²SCAN single point, 5 runs (21 atoms, 275 k-points, spin-polarised, light settings): 4.3 to 5.7 min each on 32 vCPUs (AMD EPYC), summing to 25 min.", "Our DFT code, r²SCAN single point, with its SCF unconverged, 5 runs (21 atoms, 275 k-points, spin-polarised, light settings): 7.7 to 9.5 min each on 16 vCPUs (AMD EPYC), summing to 44 min.", "Our DFT code, r²SCAN single point with band energies (21 atoms, 504 k-points, bands at 251 k-points, spin-polarised): 3.5 min on 16 vCPUs (AMD EPYC).", "Together these used 80 vCPU-hours."]}}